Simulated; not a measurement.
{"formula": "YAlS3", "space_group": "Pnma", "property": "large polarons", "method": {"name": "r²SCAN, by Fröhlich's model and Feynman's solution of it, from the band masses, the Born charges and the vibrations at Γ", "program": "dft", "known_error": "In our tests on six simple semiconductors and halides, the electrons' coupling lay within 20% of the value that follows from measurements in five (listed by Devreese, arXiv:cond-mat/0004497) and was half of it in CuCl (whose measured phonon we took from memory), and holes, edges of d or f bands and compounds of Pb, Bi or Po weren't tested."}, "notes": ["Masses are in electron masses, at the polar phonons' energy from each band edge, and α is the Fröhlich coupling. The model leaves out short-range forces, which can trap a carrier whatever its α.", "Here k is in the reciprocal vectors of the cell that is given.", "The remaining notes are on the crystal's structure and ground state.", "The gap in r²SCAN is typically 20 to 30% too narrow, by our tests."], "caution": "Some of these results are doubtful; see the notes after them.", "structure": {"cell": {"a": 6.794, "b": 9.048, "c": 6.255}, "sites": [["Y", "4c", 0.1012, 0.25, 0.4641], ["Al", "4a", 0, 0, 0], ["S", "4c", 0.4713, 0.25, 0.6239], ["S", "8d", 0.1841, 0.5578, 0.6836]], "relaxed_in": "r²SCAN", "starting_structure": "a calculated one from the Alexandria database"}, "values": {"electron_frohlich_coupling": null, "electron_polaron_binding_meV": null, "electron_polaron_mass_m_e": null, "hole_frohlich_coupling": 1.56, "hole_polaron_binding_meV": 71, "hole_polaron_mass_m_e": 1.2, "mean_longitudinal_polar_phonon_meV": 44}, "ground_state": {"method": "r²SCAN", "program": "dft", "energy_above_hull_meV_per_atom": 46, "magnetic_order": "none"}, "notes_on_the_results": {"notes": ["ε∞ is 6.82 and ε₀ is 19.5, and 1/ε∞ − 1/ε₀, as a mean over directions, is 0.0953. The longitudinal polar modes that screen most lie between 29 and 52 meV.", "Electrons, at a point near k = (0.25, 0, 0.31): the conductivity mass is 0.77, and α uses ⟨√m⟩² = 0.65. Summed over the polar modes, α is 1.36, and with a mean phonon of 44 meV the length √(ħ/2mω) is 11.5 Å. The polaron is bound by 61.1 meV, and its mass is 1.0. None of these numbers for the electrons counts as a value, since in r²SCAN another valley at a point near k = (0, 0, 0.43), or a flat stretch of the band, lies within 0.05 eV of their edge, and the model leaves that out.", "Holes, at Γ: the conductivity mass is 0.81, and α uses ⟨√m⟩² = 0.85. Summed over the polar modes, α is 1.56, and with a mean phonon of 44 meV the length √(ħ/2mω) is 10.0 Å. The polaron is bound by 70.6 meV, and its mass is 1.2. With the band's anisotropy, the coupling adds to the polaron's mass, to first order, as α = 1.96 would in a round band. By direction and band, the masses run from about 0.25 to 1.6 or more, so one mass stands for them only roughly.", "Each band within 0.12 eV of an edge is calculated out to 0.4 Å⁻¹ from it, and interpolated smoothly between the calculated directions. The conductivity mass is from the carriers' mean squared speed in those bands, by Boltzmann's weights. Their kT is set to two fifths of the phonons' energy, so that a parabolic band's current would be carried at that energy.", "For the coupling and the range of masses, a band is taken as a parabola in each direction, which understates α and the polaron's mass where it flattens further out. Where it doesn't reach the phonons' energy, the parabola is fitted where it comes nearest to that, and is rough. In the coupling, a split-off band counts by its Boltzmann factor at 300 K, or is left out if it's over 0.04 eV away and flat in some direction. A polaron's mass is the conductivity mass times the factor that Feynman's whole solution gives for the ellipsoid that best fits its band.", "The remaining notes are on the crystal's structure and ground state.", "Another structure of this formula, one from Alexandria in space group Ama2, lies 8 meV per atom below the crystal."]}, "run_times": {"this_property": ["r²SCAN DFPT Γ-point phonons, permittivity and Born charges with their ground state (20 atoms, 36 k-points, further k-points of its own for the field's response): 88 s on 16 vCPUs (Intel Xeon).", "r²SCAN single point with band energies, 2 runs (20 atoms, 24 k-points): 9 s (bands at 56 k-points) and 21 s (bands at 197 k-points) on 16 vCPUs (Intel Xeon).", "r²SCAN single point with band energies, 4 runs (20 atoms, 24 k-points): from 9 s (bands at 1 k-point) to 15 s (bands at 13 k-points) on 4 vCPUs (Intel Xeon), summing to 50 s.", "Together these used 35 vCPU-minutes."]}}